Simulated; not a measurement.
{"formula": "C9H13ClN2O6", "space_group": "P2_1", "property": "Bader charges", "method": {"name": "r²SCAN+rVV10, with Bader's analysis of the density", "program": "our DFT code", "known_error": "In our tests on over 100 crystals, our DFT code's and VASP's mean charges of an element differed by 0.01 e in the median, and by about 0.3 e at most, in perchlorates, where our DFT code's match a calculation with all the electrons."}, "notes": ["Sites are numbered by element in the order of the structure's list, and are given only where an element's atoms differ by 0.05 e or more.", "A Bader charge is not an oxidation state: in a salt it's usually smaller, and in an alloy it also counts how the atoms share the space.", "Our own script averages the atoms' charges, and gives any maximum of the density on a bond between two like atoms of a non-metal or metalloid to those atoms.", "The remaining notes are on the crystal's structure and ground state.", "In a crystal of molecules, the gap in r²SCAN+rVV10 was typically 35 to 45% narrower than by G₀W₀ in our tests."], "structure": {"cell": {"a": 7.897, "b": 4.912, "c": 15.701, "beta": 104.48}, "sites": [["C", "2a", 0.0114, 0, 0.1655], ["C", "2a", 0.0913, 0.2379, 0.8552], ["C", "2a", 0.1648, 0.1133, 0.6734], ["C", "2a", 0.1685, 0.1474, 0.5865], ["C", "2a", 0.266, 0.2803, 0.7387], ["C", "2a", 0.2706, 0.2343, 0.8342], ["C", "2a", 0.275, 0.3503, 0.5659], ["C", "2a", 0.373, 0.4795, 0.7162], ["C", "2a", 0.3785, 0.5168, 0.6295], ["H", "2a", 0.0022, 0.1601, 0.9655], ["H", "2a", 0.0123, 0.0707, 0.8209], ["H", "2a", 0.084, -0.0465, 0.6901], ["H", "2a", 0.0926, 0.0192, 0.5348], ["H", "2a", 0.1738, 0.188, 0.2576], ["H", "2a", 0.1851, 0.3456, 0.9882], ["H", "2a", 0.1932, 0.01, 0.9678], ["H", "2a", 0.3041, 0.5397, 0.2144], ["H", "2a", 0.3153, 0.55, 0.3164], ["H", "2a", 0.3529, 0.3917, 0.8738], ["H", "2a", 0.4525, 0.6081, 0.7667], ["H", "2a", 0.4649, -0.0056, 0.8834], ["H", "2a", 0.4608, 0.6714, 0.6116], ["O", "2a", 0.0123, 0.1697, 0.1091], ["O", "2a", 0.0973, 0.018, 0.2482], ["O", "2a", 0.1855, 0.236, 0.4193], ["O", "2a", 0.3064, 0.43, 0.2665], ["O", "2a", 0.338, 0.9712, 0.8616], ["O", "2a", 0.3674, 0.5711, 0.4552], ["N", "2a", 0.121, 0.1851, 0.9504], ["N", "2a", 0.2766, 0.3876, 0.4742], ["Cl", "2a", 0.2939, 0.6807, 0.0785]], "relaxed_in": "r²SCAN+rVV10", "starting_structure": "a measured one from the Crystallography Open Database"}, "values": {"mean_charges_e": {"C": 0.31, "H": 0.35, "O": -0.98, "N": -0.39, "Cl": -0.75}, "charges_of_unlike_sites_e": {"C1": 1.73, "C2": 0.31, "C3": 0.0, "C4": 0.01, "C5": -0.01, "C6": 0.55, "C7": 0.22, "C8": 0.0, "C9": 0.01, "H1": 0.49, "H2": 0.11, "H3": 0.08, "H4": 0.1, "H5": 0.67, "H6": 0.49, "H7": 0.5, "H8": 0.61, "H9": 0.62, "H10": 0.06, "H11": 0.1, "H12": 0.6, "H13": 0.12, "O1": -1.25, "O2": -1.23, "O3": -0.48, "O4": -1.22, "O5": -1.15, "O6": -0.51, "N1": -1.13, "N2": 0.35}, "mean_basin_volumes_Å3": {"C": 9.2, "H": 4.0, "O": 17.0, "N": 9.4, "Cl": 33.0}}, "ground_state": {"method": "r²SCAN+rVV10", "program": "our DFT code", "energy_above_hull_meV_per_atom": 270, "magnetic_order": "none"}, "notes_on_the_results": {"notes": ["The basins leave out 2% of the cell, where the density is under 0.001 electrons per bohr³.", "The remaining notes are on the crystal's structure and ground state.", "Its volume ends 6% smaller than in the measured structure from which it began. The calculation leaves out thermal and zero-point expansion."]}, "run_times": {"this_property": ["Our DFT code, r²SCAN+rVV10 single point with Bader charges (62 atoms, 64 k-points): 34 s on 16 vCPUs (AMD EPYC)."]}}